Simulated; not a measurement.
{"formula": "Rb3GeSe3", "space_group": "C2/m", "property": "refractive index and optical absorption", "method": {"name": "r²SCAN+rVV10 by independent particles, moved to HSE06's gap, without excitons, local fields, phonons or spin–orbit coupling", "program": "dft", "known_error": "In our tests on 54 crystals with direct gaps over 1.2 eV, it missed the refractive index measured below the gap by 3% on average, while Abbe numbers were about a quarter too high, and absorption near the edge was often only half the measured."}, "notes": ["The onsets share the error of HSE06's gap. In our tests on 150 semiconductors to which it gave 1 to 4 eV, HSE06 missed the measured gap by 0.3 eV on average, and was up to about 1 eV too narrow in ionic ones.", "Coordinates of k are in the reciprocal axes of the conventional cell.", "The remaining notes are on the crystal's structure and ground state.", "The gap in r²SCAN+rVV10 is typically 20 to 30% too narrow, by our tests."], "structure": {"cell": {"a": 9.294, "b": 13.208, "c": 8.609, "beta": 115.82}, "sites": [["Rb", "4e", 0.25, 0.25, 0], ["Rb", "4h", 0, 0.1645, 0.5], ["Rb", "4i", 0.2837, 0, 0.3185], ["Ge", "4i", 0.3863, 0, 0.8517], ["Se", "4i", 0.1372, 0, 0.8674], ["Se", "8j", 0.0959, 0.3534, 0.2972]], "relaxed_in": "r²SCAN+rVV10", "starting_structure": "a calculated one, made by putting other elements into a structure from the Materials Project or the Crystallography Open Database and relaxing it with the learned potential PET-OMat"}, "values": {"refractive_index_at_long_wavelengths": 2.08, "electronic_permittivity": 4.33, "refractive_index_at_589_nm": 2.22, "refractive_index_at_589_nm_by_polarisation": {"along b": 2.21, "at 7° from a": 2.21, "nearly perpendicular to the ab plane": 2.23}, "birefringence_at_long_wavelengths": 0.039, "birefringence_at_589_nm": 0.022, "abbe_number": 8.2, "onset_of_direct_absorption_at_1_per_μm_eV": 2.8, "onset_above_band_gap_eV": 0.08, "onset_of_direct_absorption_at_10_per_μm_eV": 3.11, "direct_absorption_at_589_nm_per_μm": 0, "efficiency_of_an_ideal_solar_cell_0.5_μm_thick_by_direct_absorption_percent": 6.7}, "ground_state": {"method": "r²SCAN+rVV10", "program": "dft", "energy_above_hull_meV_per_atom": 0, "magnetic_order": "none"}, "notes_on_the_results": {"notes": ["Every transition is moved up by 0.53 eV, which makes the least direct gap 2.80 eV, as in HSE06. The band gap in HSE06 is 2.72 eV, and without phonons nothing is absorbed between the two.", "The transition across r²SCAN+rVV10's least direct gap, at a point near k = (0.37, 0, 0.27), is allowed: its Kane energy 2|p|²/m is 1.43 eV, as a mean over polarisations.", "Some polarisation reaches 1 per μm at 2.80 eV, and at 3.12 eV all of them do, a spread of 0.32 eV. The first polarisation lies at 42° from c and the last at 20° from a, 86° apart.", "Up to 10 eV, the mean ε₂, smoothed by 0.1 eV, has peaks of 2.2 at 3.3 eV, 6.7 at 5.7 eV and 6.1 at 7.0 eV.", "Sunlight (AM1.5G) offers 3.8 mA/cm² above the band gap of 2.72 eV, of which a film 500 nm thick on a mirror, with no reflection at its front, absorbs 3.0 by direct transitions. With only the radiative loss of a perfect absorber with that gap, a film's efficiency would be 6.7%."]}, "run_times": {"this_property": ["HSE06 single point with band energies (14 atoms, 3×3×3 k-mesh, bands at 8 k-points): 47 s on 16 vCPUs (Intel Xeon).", "r²SCAN+rVV10 single point with independent-particle optics (14 atoms, 36 k-points, 18-point k-mesh for the optics, 171 bands, k·p interpolation between the k-points): 2.7 min on 4 vCPUs (Intel Xeon).", "r²SCAN+rVV10 single point with independent-particle optics (14 atoms, 36 k-points, 1 k-point for the optics, 29 empty bands): 87 s on 4 vCPUs (Intel Xeon).", "Together these used 29 vCPU-minutes."]}}